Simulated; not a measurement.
{"formula": "Sc2Mg3Zr", "space_group": "P4/mmm", "property": "electric field gradients and quadrupole couplings", "method": {"name": "r²SCAN", "program": "dft", "known_error": "In our tests on 74 crystals, none a known magnet or with a U, 83 quadrupole couplings lay typically 10% from the measured ones, but small ones can be far off, and in four salts with nearly degenerate d orbitals Fe's Mössbauer splittings were mostly 1.6 to 3 times too large."}, "notes": ["The gradients are for atoms at rest. Vzz is the tensor's principal value of largest size. A coupling is the size of eQVzz/h, for the isotope's tabulated quadrupole moment Q (Stone, IAEA, INDC(NDS)-0833, 2021). A site's number counts its element's sites in the structure's order.", "The gradients are those of the magnetic state, whose order, uneven filling of the orbitals or slight distortion can give a site a gradient or an asymmetry that the structure's symmetry forbids. Where it makes a site's atoms differ, the largest is given. An NQR line leaves out the hyperfine field of that order, which would split it."], "caution": "Some of these results are doubtful; see the notes after them.", "structure": {"cell": {"a": 3.531, "c": 10.948}, "sites": [["Sc", "2g", 0, 0, 0.1736], ["Mg", "1c", 0.5, 0.5, 0], ["Mg", "2h", 0.5, 0.5, 0.3373], ["Zr", "1b", 0, 0, 0.5]], "relaxed_in": "r²SCAN", "starting_structure": "a calculated one from the Alexandria database"}, "values": {"sites": {"Sc": {"Vzz_1e21_V_per_m2": -0.71, "asymmetry": 0.0, "Vzz_axis": "along c", "isotope": "45Sc", "quadrupole_coupling_size_MHz": 3.77, "highest_NQR_line_MHz": 0.808}, "Mg1": {"Vzz_1e21_V_per_m2": -0.41, "asymmetry": 0.0, "isotope": "25Mg", "quadrupole_coupling_size_MHz": 1.99, "highest_NQR_line_MHz": 0.598}, "Mg2": {"Vzz_1e21_V_per_m2": 0.23, "asymmetry": 0.0, "isotope": "25Mg", "quadrupole_coupling_size_MHz": 1.1, "highest_NQR_line_MHz": 0.329}, "Zr": {"Vzz_1e21_V_per_m2": 1.94, "asymmetry": 0.0, "isotope": "91Zr", "quadrupole_coupling_size_MHz": 8.25, "highest_NQR_line_MHz": 2.47}}}, "ground_state": {"method": "r²SCAN", "program": "dft", "energy_above_hull_meV_per_atom": 54, "magnetic_order": "ferromagnetic", "kind_of_order_is_decided_in_this_method": false}, "notes_on_the_results": {"notes": ["At Mg1, Mg2 and Zr, a coarser mesh of k-points may change the gradient by up to a quarter, or by 0.04 × 10²¹ V/m² where it is small.", "The remaining notes are on the crystal's structure and ground state.", "The magnetic order is undecided, since the lowest states are too close to rank with confidence. DFT often gives a metal weak moments that the real one lacks, so this one's may not be real."]}, "run_times": {"this_property": ["r²SCAN single point with electric field gradients, 2 runs (6 atoms, spin-polarised): 21 s (1,296 k-points) and 34 s (2,890 k-points) on 16 vCPUs (AMD EPYC)."]}}